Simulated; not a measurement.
{"material": "amorphous SiO₂/largely crystalline HfO₂ with an oxide layer of 75% Mg and 25% Sc", "family": "dipole layers between amorphous silica and largely crystalline hafnia", "design": {"dopant": "Mg", "codopant": "Sc", "share": 25}, "added_cations_1e14_per_cm2": {"Mg": 5.44, "Sc": 1.81}, "method": "Learned potentials made this structure. NEP89 quenched the two films, and PET-MAD relaxed them, and then, with every mass set to 25 u, melted the middle of the stack at 5000 K, held it at 3200 K for 4.5 ps, cooled it to 1400 K in 9 ps and then to 100 K, and relaxed it. r²SCAN at 500 eV (PAW, Γ point, dipole correction) then relaxed it for up to 12 steps, towards 0.12 eV/Å. Atoms tagged 0 stayed where the potentials put them, and those tagged 2 moved as one body. The undoped stacks' and crystalline oxides' values were calculated beforehand in the DFT code, with the same PAW files. A threshold shift is the vacuum step of a blank, which is the same stack with a layer of HfO₂, less this stack's.", "check_against_measurements": "This method missed its check: for six elements, differences between mean shifts were 0.32 V off, where 0.25 was allowed and predicting no change gives 0.44. That supports a large change's direction, and not its size. The other quantities are unchecked. Measured with Sc alone, in other stacks: −0.05 V for a whole film of its oxide, with fixed charge taken out (Adachi et al., ECS Transactions 11(4), 157, 2007).", "limits": "There is no silicon channel, gate metal or fixed charge, and the layer was put at the interface by hand. The potentials have no explicit long-range electrostatics. PET-MAD's energies favour large dipoles more than r²SCAN's do, so it probably exaggerates differences between layers. The slab's free faces can set its gap. The melt's height is fixed by an assumed volume for each oxide, which the added thickness mostly repeats.", "note": "This is one small glass. Its step scatters from glass to glass by 0.6 to 1.2 V, depending on the layer, so only the mean of many is a prediction. A state's shares are as the DFT code divides it among the atoms, and another division would give other shares.", "zero_of_the_shifts": "The blank only adds HfO₂ to HfO₂, which should shift nothing, yet its vacuum step lies 0.26 ± 0.05 V from that of the stack with no layer, for an unknown cause. So the zero of these shifts is unsure by about that much, and those from the blank were mostly more negative than the measured ones.", "threshold_shift_of_all_cells_V": {"mean": -0.385, "standard_error": 0.079, "cells": 128, "mean_from_the_stack_with_no_layer": -0.121}, "r2SCAN": {"vacuum_step_hafnia_less_silica_eV": -2.071, "slab_gap_eV": 3.718, "highest_filled_state_shares": {"O": 0.94, "Si": 0.01, "Hf": 0.01, "Mg": 0.02, "Sc": 0.03}, "lowest_empty_state_shares": {"O": 0.39, "Si": 0.0, "Hf": 0.61, "Mg": 0.0, "Sc": 0.0}, "threshold_shift_V": 0.478, "largest_force_left_eV_per_angstrom": 0.237, "dopants": {"Mg": {"effective_coordination_number": 4.53, "oxygen_bond_angstrom": 2.067, "share_of_its_oxygens_on_Si": 0.43, "share_of_its_oxygens_on_Hf": 0.62}, "Sc": {"effective_coordination_number": 4.5, "oxygen_bond_angstrom": 2.034, "share_of_its_oxygens_on_Si": 0.4, "share_of_its_oxygens_on_Hf": 0.6}}, "Si_O_Si_bridges": 41, "oxygens_on_one_Si": 14, "O_O_bonds": 0}, "structure_from_the_learned_potentials": {"cell_angstrom": [10.5, 10.5, 28.0], "elements": "O O O Si O O Si O O Si Si Si O O Si Si O Si O Si O Si Si Si O O Si O Si O O O Si Si O O Si O O Si O O Si O O O O O O O O O O Si O Si Si O O Si O O O O O O O O Si O O O O O O O Hf Hf Hf Hf Hf Hf O Hf O Hf O O O O Hf O Hf O O O Hf O O Hf O O O O O O Hf Hf O O O O Hf Hf O O O O O O O O O O Hf O O O O O Hf Hf Hf Hf O Hf O Hf O O O O O Hf Mg Mg O Sc O O O O Mg Mg Mg O Sc O Mg O O", "tags": "10010000100000111011110111110010001010000100001011110011000110000111010121122221211111121222112222112211111121212121211121222121221122221212122111111111111111111", "positions_angstrom": [[0.831, 10.461, 12.648], [1.394, 6.51, 7.389], [8.62, 4.161, 5.131], [10.454, 6.668, 11.083], [8.257, 10.079, 8.671], [5.277, 7.773, 5.603], [3.845, 8.242, 6.171], [9.301, 0.424, 6.57], [4.684, 8.16, 10.218], [4.896, 7.31, 8.882], [1.675, 0.043, 8.757], [8.517, 4.153, 8.259], [9.757, 8.275, 7.303], [2.667, 0.768, 7.72], [8.041, 10.085, 10.298], [6.966, 1.418, 12.558], [5.392, 2.062, 12.386], [6.628, 7.547, 6.457], [4.651, 5.778, 9.359], [1.509, 1.0, 11.56], [4.303, 1.511, 9.914], [9.944, 8.446, 15.188], [4.367, 3.67, 6.174], [2.498, 8.594, 15.55], [9.416, 9.836, 11.112], [8.974, 6.384, 11.682], [5.091, 4.61, 10.407], [0.536, 7.956, 11.931], [2.022, 5.938, 6.006], [6.277, 7.185, 8.024], [7.057, 8.86, 10.654], [3.202, 4.806, 6.04], [3.911, 0.792, 6.709], [8.727, 9.536, 7.221], [7.342, 0.884, 11.011], [3.847, 7.892, 7.775], [10.221, 9.248, 12.388], [3.892, 2.138, 5.751], [4.679, 3.568, 7.763], [0.535, 7.675, 8.109], [0.061, 2.708, 6.3], [5.956, 3.322, 9.738], [7.195, 4.681, 5.802], [7.486, 8.92, 6.389], [1.434, 8.998, 8.353], [0.747, 5.16, 5.289], [6.764, 0.31, 13.695], [3.81, 9.864, 5.928], [10.477, 7.112, 9.514], [7.936, 2.696, 12.818], [4.849, 10.114, 11.799], [0.845, 2.409, 11.395], [7.202, 4.192, 7.34], [10.064, 4.243, 5.951], [6.145, 5.203, 11.495], [5.632, 8.719, 11.384], [5.148, 2.332, 8.692], [7.341, 6.294, 5.74], [0.371, 0.977, 8.556], [4.389, 1.151, 11.469], [1.995, 0.089, 10.323], [2.702, 7.331, 5.417], [9.688, 4.899, 7.402], [8.979, 2.593, 8.376], [5.714, 4.137, 5.324], [0.906, 5.426, 11.36], [5.789, 8.015, 12.82], [8.403, 4.63, 9.764], [9.943, 1.676, 7.424], [3.44, 9.461, 14.571], [5.21, 1.019, 7.705], [2.976, 1.286, 12.331], [10.126, 1.028, 22.869], [10.189, 9.456, 19.107], [1.053, 6.868, 17.924], [1.377, 3.421, 20.853], [3.129, 4.838, 21.334], [1.377, 2.176, 22.44], [8.382, 7.42, 22.444], [10.058, 5.522, 16.985], [6.629, 4.839, 21.333], [8.198, 3.246, 18.689], [2.985, 7.098, 15.797], [8.33, 8.656, 18.717], [6.797, 9.973, 19.251], [1.368, 3.033, 15.428], [1.022, 8.791, 14.85], [8.388, 8.67, 20.861], [8.69, 6.832, 18.02], [1.378, 5.949, 21.053], [10.129, 10.084, 21.347], [1.38, 8.67, 20.86], [4.914, 3.571, 18.737], [10.149, 4.338, 18.935], [10.132, 8.717, 22.823], [3.128, 8.719, 22.817], [8.378, 2.173, 22.439], [3.126, 3.471, 22.809], [4.839, 5.096, 17.342], [6.728, 6.088, 17.295], [10.127, 3.469, 22.814], [4.877, 0.7, 21.05], [2.448, 3.788, 13.908], [9.206, 1.604, 18.462], [9.356, 9.36, 16.457], [6.354, 7.728, 18.371], [4.969, 9.197, 18.64], [7.996, 4.628, 11.741], [4.88, 5.953, 21.046], [1.075, 1.893, 17.356], [6.626, 3.47, 22.805], [3.024, 4.732, 19.235], [3.126, 10.087, 21.343], [9.791, 0.896, 16.665], [3.133, 6.276, 22.862], [6.655, 4.71, 19.269], [8.38, 0.697, 21.054], [3.372, 2.321, 18.458], [3.064, 1.706, 15.392], [5.004, 10.422, 17.085], [3.128, 1.03, 22.865], [8.185, 1.672, 15.967], [1.376, 0.698, 21.056], [4.875, 3.426, 20.85], [6.628, 10.088, 21.342], [1.651, 4.481, 17.015], [6.63, 6.276, 22.861], [3.495, 7.628, 18.582], [8.384, 3.421, 20.852], [8.38, 5.95, 21.05], [1.544, 3.272, 18.729], [3.009, 6.05, 17.495], [4.876, 2.176, 22.434], [4.881, 7.423, 22.44], [10.129, 6.274, 22.866], [10.13, 4.836, 21.338], [0.392, 1.32, 14.979], [1.38, 7.421, 22.445], [7.807, 5.088, 13.722], [6.631, 8.718, 22.814], [3.098, 10.038, 19.255], [4.879, 8.675, 20.858], [6.626, 1.03, 22.863], [1.593, 8.646, 18.729], [4.276, 2.831, 14.246], [6.977, 6.791, 13.791], [6.392, 2.368, 18.193], [2.002, 3.99, 11.94], [10.091, 4.019, 15.539], [8.109, 4.508, 17.016], [2.163, 9.482, 16.918], [3.765, 4.053, 11.113], [2.02, 0.358, 14.273], [3.134, 0.798, 17.199], [5.285, 9.564, 13.965], [6.567, 6.967, 15.635], [7.871, 3.481, 14.909], [9.836, 6.893, 15.527], [6.265, 1.406, 16.426], [9.315, 8.935, 13.731], [5.951, 2.966, 15.211]]}, "structure_after_r2SCAN": {"cell_angstrom": [10.5, 10.5, 28.0], "elements": "O O O Si O O Si O O Si Si Si O O Si Si O Si O Si O Si Si Si O O Si O Si O O O Si Si O O Si O O Si O O Si O O O O O O O O O O Si O Si Si O O Si O O O O O O O O Si O O O O O O O Hf Hf Hf Hf Hf Hf O Hf O Hf O O O O Hf O Hf O O O Hf O O Hf O O O O O O Hf Hf O O O O Hf Hf O O O O O O O O O O Hf O O O O O Hf Hf Hf Hf O Hf O Hf O O O O O Hf Mg Mg O Sc O O O O Mg Mg Mg O Sc O Mg O O", "tags": "10010000100000111011110111110010001010000100001011110011000110000111010121122221211111121222112222112211111121212121211121222121221122221212122111111111111111111", "positions_angstrom": [[0.975, 10.611, 12.566], [1.394, 6.51, 7.389], [8.62, 4.161, 5.131], [10.42, 6.784, 11.088], [8.257, 10.079, 8.671], [5.277, 7.773, 5.603], [3.845, 8.242, 6.171], [9.301, 0.424, 6.57], [4.822, 8.118, 10.27], [4.896, 7.31, 8.882], [1.675, 0.043, 8.757], [8.517, 4.153, 8.259], [9.757, 8.275, 7.303], [2.667, 0.768, 7.72], [8.157, 10.122, 10.287], [7.185, 1.563, 12.573], [5.599, 2.159, 12.34], [6.628, 7.547, 6.457], [4.673, 5.771, 9.31], [1.678, 1.107, 11.473], [4.336, 1.575, 9.912], [10.271, 8.69, 14.979], [4.367, 3.67, 6.174], [2.867, 8.848, 15.175], [9.614, 9.871, 10.948], [8.888, 6.747, 11.652], [5.177, 4.603, 10.319], [0.699, 8.02, 11.854], [2.022, 5.938, 6.006], [6.277, 7.185, 8.024], [7.188, 8.904, 10.632], [3.202, 4.806, 6.04], [3.911, 0.792, 6.709], [8.727, 9.536, 7.221], [7.566, 0.924, 11.09], [3.847, 7.892, 7.775], [10.45, 9.384, 12.231], [3.892, 2.138, 5.751], [4.679, 3.568, 7.763], [0.535, 7.675, 8.109], [0.061, 2.708, 6.3], [6.049, 3.314, 9.668], [7.195, 4.681, 5.802], [7.486, 8.92, 6.389], [1.434, 8.998, 8.353], [0.747, 5.16, 5.289], [7.037, 0.592, 13.856], [3.81, 9.864, 5.928], [10.506, 7.095, 9.51], [8.134, 2.897, 12.711], [5.074, 10.228, 11.655], [1.032, 2.516, 11.271], [7.202, 4.192, 7.34], [10.064, 4.243, 5.951], [6.195, 5.165, 11.457], [5.776, 8.786, 11.401], [5.148, 2.332, 8.692], [7.341, 6.294, 5.74], [0.371, 0.977, 8.556], [4.574, 1.222, 11.449], [2.09, 0.112, 10.287], [2.702, 7.331, 5.417], [9.688, 4.899, 7.402], [8.979, 2.593, 8.376], [5.714, 4.137, 5.324], [0.594, 5.395, 11.487], [6.114, 8.173, 12.835], [8.454, 4.715, 9.748], [9.943, 1.676, 7.424], [3.86, 9.692, 14.262], [5.21, 1.019, 7.705], [3.139, 1.365, 12.248], [10.802, 1.487, 22.43], [10.839, 9.922, 18.634], [1.657, 7.234, 17.531], [2.052, 3.88, 20.414], [3.805, 5.297, 20.895], [2.052, 2.634, 22.002], [9.058, 7.879, 22.005], [10.674, 5.835, 16.68], [7.304, 5.298, 20.894], [8.804, 3.592, 18.263], [3.42, 7.366, 15.387], [8.956, 9.018, 18.292], [7.44, 10.36, 18.784], [1.915, 3.312, 15.161], [1.336, 8.961, 14.6], [9.064, 9.128, 20.422], [9.292, 7.179, 17.684], [2.054, 6.408, 20.614], [10.805, 10.543, 20.908], [2.056, 9.129, 20.422], [5.609, 3.983, 18.273], [10.8, 4.786, 18.546], [10.808, 9.175, 22.384], [3.804, 9.177, 22.378], [9.054, 2.632, 22.0], [3.802, 3.93, 22.37], [5.519, 5.563, 16.883], [7.382, 6.574, 16.788], [10.803, 3.928, 22.375], [5.553, 1.159, 20.611], [2.868, 4.045, 13.612], [10.042, 2.09, 18.289], [9.755, 9.642, 16.243], [6.985, 8.027, 18.074], [5.614, 9.506, 18.239], [8.085, 4.808, 11.701], [5.555, 6.412, 20.607], [1.774, 2.157, 17.099], [7.301, 3.928, 22.366], [3.71, 5.136, 18.814], [3.802, 10.545, 20.904], [10.465, 1.161, 16.559], [3.808, 6.734, 22.423], [7.307, 5.107, 18.841], [9.056, 1.155, 20.616], [4.058, 2.721, 18.09], [3.637, 2.04, 15.134], [5.612, 10.557, 16.548], [3.803, 1.489, 22.426], [8.855, 2.027, 15.913], [2.051, 1.157, 20.617], [5.551, 3.885, 20.411], [7.303, 10.546, 20.903], [2.303, 4.8, 16.653], [7.305, 6.735, 22.422], [4.116, 7.999, 18.143], [9.059, 3.88, 20.414], [9.056, 6.408, 20.611], [2.213, 3.624, 18.358], [3.64, 6.391, 17.092], [5.552, 2.635, 21.996], [5.557, 7.881, 22.001], [10.804, 6.733, 22.427], [10.805, 5.295, 20.899], [0.939, 1.57, 14.804], [2.055, 7.88, 22.006], [8.053, 5.394, 13.672], [7.306, 9.177, 22.375], [3.764, 10.434, 18.79], [5.555, 9.134, 20.419], [7.301, 1.488, 22.424], [2.217, 8.996, 18.326], [4.804, 3.182, 14.005], [7.848, 7.33, 13.434], [7.03, 2.674, 17.864], [2.074, 4.157, 11.764], [10.671, 4.328, 15.274], [8.672, 4.904, 16.631], [2.607, 9.827, 16.518], [3.818, 4.046, 10.95], [2.599, 0.692, 14.063], [3.747, 1.117, 16.902], [5.944, 9.423, 14.438], [7.123, 7.805, 15.302], [8.372, 3.771, 14.745], [10.108, 7.13, 15.224], [6.886, 1.555, 15.961], [9.5, 9.091, 13.564], [6.46, 3.261, 15.053]]}, "run_times": ["melt and quench of 2 cells with the learned potential PET-MAD, 64 runs (161 atoms): 1,972 to 5,791 s each on 4 vCPUs (AMD EPYC, Intel Xeon).", "r²SCAN relaxation, 128 runs (161 atoms): 85 to 767 s each on 16 vCPUs (AMD EPYC, Intel Xeon).", "HSE06 single point, 4 runs (161 atoms): 411 to 1,130 s each on 16 vCPUs (AMD EPYC, Intel Xeon)."]}